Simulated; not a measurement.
{"formula": "Sc2Zr2BiAs", "space_group": "I4mm", "property": "relaxed structure and formation energy", "method": {"name": "r²SCAN", "program": "our DFT code", "known_error": "On compounds other than oxides and halides in our tests, it missed measured formation enthalpies by 0.06 eV per atom and volumes by 1.6% on average. Its competing phases and elements may have used any of our builds. Put on one zero, their energies agreed within 0.13 meV per atom in nine of ten, but about one magnetic run in fifty ended in another state."}, "notes": ["A learned potential took the relaxation's first steps, and DFT finished it. No distortion of lower symmetry was looked for, except any that an order of spins or orbitals brings, so the crystal may be unstable against one.", "The values with spin–orbit coupling rest on a further run, with no atom moved. All the others leave it out. In our tests on six compounds, our DFT code and VASP differed by 0.01 eV per atom on average in the coupling's effect on the formation energy.", "The hull is built from a list of measured and predicted phases of these elements, in the same method. Most of those were relaxed by a learned potential and then loosely by DFT, which in a few left the potential's cell as it was.", "In our tests the cohesive energies of 22 transition metals missed by 0.4 eV per atom on average, and a compound carries its elements' errors in proportion.", "Without spin–orbit coupling, which lowers free atoms of Tl, Pb, Bi and Po, the cohesive energy is too high.", "The states at the Fermi level are averaged over about 0.1 eV.", "A label such as Sc1 counts that element's sites, in the structure's order.", "Our list of phases has no other structure of this formula, so none was compared.", "This is the lowest state found from eight collinear starts."], "structure": {"cell": {"a": 4.095, "c": 15.79}, "sites": [["Sc", "2a", 0, 0, 0], ["Sc", "2a", 0, 0, 0.3551], ["Zr", "4b", 0, 0.5, 0.1636], ["Bi", "2a", 0, 0, 0.8126], ["As", "2a", 0, 0, 0.5315]], "relaxed_in": "r²SCAN", "before_relaxation": {"source": "a calculated one from the Open Quantum Materials Database", "space_group": "I4mm", "cell": {"a": 4.105, "c": 15.792}, "sites": [["Sc", "2a", 0, 0, 0], ["Sc", "2a", 0, 0, 0.3549], ["Zr", "4b", 0, 0.5, 0.1629], ["Bi", "2a", 0, 0, 0.8124], ["As", "2a", 0, 0, 0.5312]]}}, "values": {"formation_energy_eV_per_atom": -0.785, "energy_above_hull_meV_per_atom": 87, "cohesive_energy_eV_per_atom": 4.88, "band_gap_eV": 0.0, "states_at_fermi_level_per_eV_per_atom": 1.0, "unenhanced_sommerfeld_coefficient_mJ_per_K2_per_mol_of_atoms": 2.36, "density_g_per_cm3": 6.98, "volume_Å3_per_atom": 22.07, "magnetic_order": "none", "formation_energy_with_spin_orbit_eV_per_atom": -0.77, "band_gap_with_spin_orbit_eV": 0.0, "states_at_fermi_level_with_spin_orbit_per_eV_per_atom": 1.0, "dimensions_of_bonding": 3, "is_polar": true, "nearest_neighbours_Å": {"Sc–As": 2.79, "Zr–Zr": 2.9, "Sc–Bi": 2.96}, "neighbours": {"Sc1": "4 As at 2.94 Å, 1 Bi at 2.96 Å, 4 Zr at 3.30 Å and 4 Sc at 3.69 Å", "Sc2": "1 As at 2.79 Å, 4 Bi at 2.97 Å, 4 Zr at 3.65 Å and 4 Sc at 3.69 Å", "Zr": "4 Zr at 2.90 Å, 2 As at 2.92 Å, 2 Bi at 3.12 Å and 4 Sc (2 at 3.30 and 2 at 3.65 Å)", "Bi": "5 Sc (1 at 2.96 and 4 at 2.97 Å) and 4 Zr at 3.12 Å", "As": "5 Sc (1 at 2.79 and 4 at 2.94 Å) and 4 Zr at 2.92 Å"}, "lowest_mixture_of_other_formulas": [{"formula": "Zr3As", "space_group": "P4_2/n", "share_of_atoms": 0.444, "formation_energy_eV_per_atom": -0.834, "structure_is_from": "the Materials Project"}, {"formula": "Sc5Bi2As", "space_group": "Pnma", "share_of_atoms": 0.444, "formation_energy_eV_per_atom": -0.915, "structure_is_by_analogy": true}, {"formula": "ScBi", "space_group": "P6_3/mmc", "share_of_atoms": 0.111, "formation_energy_eV_per_atom": -0.85, "structure_is_from": "our own calculations"}], "energy_above_that_mixture_meV_per_atom": 87}, "notes_on_the_results": {"notes": ["Through its 4 As, Sc1 shares edges with 4 Sc, and corners with 8 Sc (Sc–As–Sc 80 to 161°). Through its 1 As, Sc2 shares corners with 4 Sc (Sc–As–Sc 80°). That count leaves out Zr and Bi.", "The formation energy is relative to hcp Sc (ferromagnetic in r²SCAN, unlike the real metal; the moments lower that metal by about 40 meV per Sc atom), ω-Zr (lower in r²SCAN than its usual form), rhombohedral Bi and black As (not its usual form)."]}, "run_times": {"relaxation_and_ground_state": ["The learned potential PET-MAD, first guess at the structure, which DFT may not use (6 atoms): 10 s on 4 vCPUs (Intel Xeon).", "Our DFT code, r²SCAN single point, 21 runs: from 8 s (6 atoms, 243 k-points, light settings) to 65 s (6 atoms, 800 k-points, spin-polarised) on 4 vCPUs (AMD EPYC), summing to 9.3 min.", "Our DFT code, r²SCAN single point (12 atoms, 144 k-points, spin-polarised, light settings): 16 s on 16 vCPUs (AMD EPYC).", "Our DFT code, r²SCAN relaxation, 2 runs (6 atoms, 400 k-points, spin-polarised, 6 steps): 27 to 29 s each on 16 vCPUs (AMD EPYC).", "Our DFT code, r²SCAN single point with band energies (6 atoms, 400 k-points, bands at 172 k-points): 21 s on 4 vCPUs (AMD EPYC).", "Our DFT code, r²SCAN single point with density of states (6 atoms, 147 k-points, 1,176-point k-mesh for the density of states): 18 s on 4 vCPUs (AMD EPYC).", "Our DFT code, r²SCAN+SOC single point with density of states (6 atoms, 147 k-points, 1,176-point k-mesh for the density of states): 18 s on 16 vCPUs (AMD EPYC).", "Together these used 65 vCPU-minutes."]}}